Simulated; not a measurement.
{"formula": "ZrTa4Nb5", "space_group": "P4/mmm", "property": "surface energy and work function", "of": {"face": "(1 0 0)", "terminations": ["ZrTa4, with 5 Nb at 1.66 Å beneath it as cut", "5 Nb, with ZrTa4 at 1.66 Å beneath it as cut"]}, "method": {"name": "r²SCAN on a slab", "program": "dft", "known_error": "In our r²SCAN tests, work functions were 0.2 eV too low on average and up to 0.7 (37 faces of 16 crystals), and five elements' mean surface energies within 21% of measurement; compounds' are untested."}, "notes": ["The surface stress is rough: in our test on one face of a metal, it went from 0.8 to 1.9 N/m with the mesh and the thickness.", "The slab's two sides differ, so its energy and stress are their means, and any pair of numbers is in the order of the terminations.", "The slab is bare and stoichiometric. A learned potential (PET-OMat) chose its cut and starting positions, from which r²SCAN relaxed it, with its middle held. A reconstruction may have been missed, and no other thickness was tried.", "The values leave out spin–orbit coupling."], "structure": {"cell": {"a": 3.315, "c": 16.828}, "sites": [["Zr", "1a", 0, 0, 0], ["Ta", "2g", 0, 0, 0.2056], ["Ta", "2g", 0, 0, 0.4028], ["Nb", "1d", 0.5, 0.5, 0.5], ["Nb", "2h", 0.5, 0.5, 0.1117], ["Nb", "2h", 0.5, 0.5, 0.3037]], "relaxed_in": "r²SCAN", "starting_structure": "a calculated one from the Alexandria database", "slab": {"atoms": 40, "thickness_A": 13.3, "surface_cell": {"a": 3.32, "b": 16.83, "gamma": 90.0}}}, "values": {"mean_surface_energy_J_per_m2": 2.36, "work_function_eV": [3.51, 3.62], "mean_tensile_surface_stress_averaged_over_directions_N_per_m": 1.0, "outer_atoms_move_out_from_slab_middle_A": [{"Zr": 0.03, "Ta": -0.28}, {"Nb": -0.18}]}, "ground_state": {"method": "r²SCAN", "program": "dft", "energy_above_hull_meV_per_atom": 40, "magnetic_order": "none"}, "notes_on_the_results": {"notes": ["The cut breaks 28.7 Ta–Nb (2.83 to 2.88 Å), 9.0 Nb–Nb (3.32 Å), 7.2 Ta–Ta (3.32 Å), 7.2 Zr–Nb (3.00 Å) and 1.8 Zr–Zr (3.32 Å) bonds per nm², for the two new faces together."]}, "run_times": {"this_property": ["The learned potential PET-OMat, first guess at the structure, which DFT may not use (10 atoms): 7 s on 4 vCPUs (AMD EPYC).", "The learned potential PET-OMat, screening and relaxations of candidate slabs, 3 runs (at most 112 atoms): from 30 s (1 face) to 2.7 min (15 faces) on 16 vCPUs, summing to 3.8 min.", "r²SCAN relaxation in a fixed cell, 3 runs (cell with vacuum): from 12 s (10 atoms, 121 k-points, 4 steps) to 3.2 min (40 atoms, 33 k-points, 5 steps) on 16 vCPUs (Intel Xeon), summing to 5.2 min.", "r²SCAN single point (10 atoms, 289 k-points, cell with vacuum): 29 s on 4 vCPUs (Intel Xeon).", "r²SCAN single point, 5 runs: from 12 s (10 atoms, 1,156 k-points) to 2.2 min (40 atoms, 68 k-points, cell with vacuum) on 16 vCPUs (Intel Xeon), summing to 5.9 min.", "Together these used 4.0 vCPU-hours.", "These runs were for 3 cuts of its faces together."]}}